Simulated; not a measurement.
{"formula": "C2H14F4O5SZr", "space_group": "P-1", "property": "spin–orbit splittings at the band edges", "method": {"name": "r²SCAN with spin–orbit coupling", "program": "dft", "known_error": "In our tests on 11 semiconductors with no atom heavier than tellurium, r²SCAN's split-off energies were typically 5% under the measured ones (in Carrier and Wei, arXiv:cond-mat/0403409), while its gaps are usually too narrow, and its spin splittings have had only one test against measurement (Sakano et al., arXiv:1205.3005)."}, "notes": ["The bands, and so the gap, were made self-consistent with spin–orbit coupling, with no atom moved.", "The crystal has an inversion, which with time reversal keeps every level twofold, so no band's spins are split.", "Coordinates of k are in the reciprocal axes of the conventional cell.", "The remaining notes are on the crystal's structure and ground state.", "In a crystal of molecules, the gap in r²SCAN+rVV10 was typically 35 to 45% narrower than by G₀W₀ in our tests."], "values": {"r²SCAN_gap_without_the_coupling_eV": 5.21, "r²SCAN_gap_with_the_coupling_eV": 5.21, "valence_top_at": "zone-boundary point k = (0.5, 0, −0.5)", "conduction_bottom_at": "near k = (0.17, 0.17, 0.33)", "valence_spin_splitting_meV": 0, "valence_spin_splitting_coefficient_α_eV_Å": 0, "conduction_spin_splitting_meV": 0, "conduction_spin_splitting_coefficient_α_eV_Å": 0}, "structure": {"cell": {"a": 7.163, "b": 8.175, "c": 9.142, "alpha": 97.48, "beta": 97.87, "gamma": 108.8}, "sites": [["Zr", "2i", 0.1769, 0.3176, 0.2369], ["H", "2i", 0.1246, 0.9204, 1.0002], ["H", "2i", 0.1794, 0.8278, 0.2208], ["H", "2i", 0.1901, 0.2799, 0.8241], ["H", "2i", 0.218, 0.7741, 0.9548], ["H", "2i", 0.1857, 0.9343, 0.4065], ["H", "2i", 0.2055, 0.1946, 0.6354], ["H", "2i", 0.2449, 0.9223, 0.7027], ["H", "2i", 0.3435, 0.4198, 0.7188], ["H", "2i", 0.3398, 0.8033, 0.3792], ["H", "2i", 0.4219, 0.6573, 0.0505], ["H", "2i", 0.4432, 0.0531, 0.8087], ["H", "2i", 0.4663, 0.6447, 0.5652], ["H", "2i", 0.447, 0.2051, 0.0326], ["H", "2i", 0.5059, 0.1813, 0.3135], ["C", "2i", 0.2069, 0.3088, 0.7124], ["C", "2i", 0.1977, 0.8189, 0.3394], ["O", "2i", 0.0113, 0.5203, 0.7617], ["O", "2i", 0.0914, 0.8001, 0.9447], ["O", "2i", 0.3909, 0.9631, 0.717], ["O", "2i", 0.4483, 0.7757, 0.0275], ["O", "2i", 0.4471, 0.2733, 0.3445], ["S", "2i", -0.0006, 0.6316, 0.3633], ["F", "2i", 0.0161, 0.1482, 0.353], ["F", "2i", 0.2172, 0.1144, 0.0989], ["F", "2i", 0.309, 0.5063, 0.4239], ["F", "2i", 0.3393, 0.4661, 0.1093]], "relaxed_in": "r²SCAN+rVV10", "starting_structure": "a measured one from the Crystallography Open Database"}, "ground_state": {"method": "r²SCAN+rVV10", "program": "dft", "energy_above_hull_meV_per_atom": 53, "magnetic_order": "none"}, "notes_on_the_results": {"notes": ["Without the coupling, neither edge is a threefold level that lies clear of the other bands, so no split-off energy is given.", "The remaining notes are on the crystal's structure and ground state.", "Its volume ends 8% smaller than in the measured structure from which it began. The calculation leaves out thermal and zero-point expansion."]}, "run_times": {"this_property": ["r²SCAN single point, 2 runs (54 atoms): 11 s (24 k-points) and 28 s (96 k-points) on 16 vCPUs (Intel Xeon).", "r²SCAN single point with band energies, 2 runs (54 atoms, 24 k-points): 9 s (bands at 31 k-points) and 29 s (bands at 94 k-points) on 16 vCPUs.", "r²SCAN+SOC single point with band energies (54 atoms, 24 k-points, with a search for the band edges over many further k-points): 19 s on 16 vCPUs (AMD EPYC).", "Together these used 26 vCPU-minutes."]}}